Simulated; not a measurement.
{"formula": "ZrS2", "space_group": "P-3m1", "property": "Seebeck coefficient against doping and temperature", "of": {"carriers": "electrons"}, "method": {"name": "Boltzmann equation at a constant relaxation time, on HSE06's bands with spin–orbit coupling, as our own script fitted them to its levels and r²SCAN's", "program": "The DFT code and BoltzTraP2 26.3.1", "known_error": "In our only tests with gaps over 1 eV in r²SCAN, on three oxides and TiCoSb, whose gaps reach 2.2 eV, it fell short of all 14 measured coefficients, typically by a third."}, "notes": ["BoltzTraP2 interpolated the bands from 342 k-points that symmetry leaves distinct, and misses further points near the edges by about 2 meV.", "Each mass is that of one parabolic band with as many electrons and the same conductivity or Seebeck coefficient.", "The values without an axis are for grains of all orientations side by side.", "While one sign of carrier conducts, the coefficient depends on how the relaxation time changes with energy, and not on its length. The second set of values has scattering in proportion to the density of states, which in doped crystals missed measurements by more, nearly always falling short, and sometimes had the wrong sign.", "Doping only moves the Fermi level in the static crystal's bands, which is crude at 10²¹ per cm³. Phonon drag and polarons are left out, and whether the crystal can be so doped or so heated isn't calculated.", "The remaining notes are on the crystal's structure and ground state.", "A crystal with this formula and space group has been made, but this one began from another, predicted structure, and needn't have the same arrangement of atoms.", "The gap in r²SCAN+rVV10 is typically 20 to 30% too narrow, by our tests."], "caution": "Some of these results are doubtful; see the notes after them.", "values": {"net_doping_per_cm3": [1e+18, 1e+19, 1e+20, 1e+21], "seebeck_coefficient_microvolt_per_K": {"300 K": [-598, -401, -213, -82], "600 K": [-704, -506, -311, -140], "900 K": [-760, -562, -365, -180]}, "seebeck_coefficient_with_scattering_by_density_of_states_microvolt_per_K": {"300 K": [-534, -338, -155, -42], "600 K": [-635, -438, -245, -96], "900 K": [-700, -502, -307, -138]}, "seebeck_coefficient_by_axis_microvolt_per_K": {"a": {"300 K": [-601, -403, -216, -85], "600 K": [-708, -510, -315, -143], "900 K": [-764, -566, -369, -182]}, "c": {"300 K": [-572, -375, -185, -36], "600 K": [-650, -452, -256, -78], "900 K": [-693, -497, -300, -113]}}, "conductivity_over_relaxation_time_1e18_per_ohm_m_s": {"300 K": [0.04, 0.4, 3.9, 36], "600 K": [0.037, 0.37, 3.7, 35], "900 K": [0.036, 0.36, 3.5, 34]}, "conductivity_over_relaxation_time_by_axis_1e18_per_ohm_m_s": {"a": {"300 K": [0.053, 0.53, 5.3, 52], "600 K": [0.052, 0.52, 5.2, 51], "900 K": [0.05, 0.5, 5.0, 49]}, "c": {"300 K": [0.012, 0.12, 1.1, 6.2], "600 K": [0.0083, 0.082, 0.78, 5.1], "900 K": [0.0059, 0.059, 0.57, 4.1]}}, "undoped_seebeck_coefficient_microvolt_per_K": {"900 K": -72}, "undoped_seebeck_coefficient_with_scattering_by_density_of_states_microvolt_per_K": {"900 K": 314}, "undoped_seebeck_coefficient_by_axis_microvolt_per_K": {"a": {"900 K": -582}, "c": {"900 K": 881}}, "undoped_conductivity_over_relaxation_time_1e18_per_ohm_m_s": {"900 K": 0.00065}, "undoped_conductivity_over_relaxation_time_by_axis_1e18_per_ohm_m_s": {"a": {"900 K": 0.00063}, "c": {"900 K": 0.00068}}, "undoped_carriers_of_each_sign_per_cm3": {"900 K": 9500000000000000.0}, "fermi_level_above_the_conduction_band_bottom_eV": {"300 K": [-0.11, -0.05, 0.02, 0.14], "600 K": [-0.29, -0.17, -0.04, 0.12], "900 K": [-0.48, -0.3, -0.12, 0.09]}, "conductivity_mass_in_electron_masses": {"300 K": [0.71, 0.71, 0.72, 0.77], "600 K": [0.75, 0.75, 0.76, 0.8], "900 K": [0.79, 0.79, 0.79, 0.82]}, "seebeck_mass_in_electron_masses": {"300 K": [2.2, 2.3, 2.3, 2.9], "600 K": [2.5, 2.6, 2.6, 2.8], "900 K": [2.6, 2.6, 2.6, 2.7]}, "highest_power_factor_over_relaxation_time_1e10_W_per_m_K2_s": {"300 K": 25, "600 K": 69, "900 K": 110}, "doping_at_that_power_factor_per_cm3": {"300 K": 1e+21, "600 K": 1e+21, "900 K": 1e+21}, "seebeck_coefficient_at_that_power_factor_microvolt_per_K": {"300 K": -82, "600 K": -140, "900 K": -180}, "with_a_coefficient_of_at_least_100_microvolt_per_K": {"highest_power_factor_over_relaxation_time_1e10_W_per_m_K2_s": {"300 K": 24}, "doping_at_that_power_factor_per_cm3": {"300 K": 6e+20}, "seebeck_coefficient_at_that_power_factor_microvolt_per_K": {"300 K": -101}}, "gap_of_these_bands_eV": 1.66}, "structure": {"cell": {"a": 3.674, "c": 5.862}, "sites": [["Zr", "1a", 0, 0, 0], ["S", "2d", "1/3", "2/3", 0.2461]], "relaxed_in": "r²SCAN+rVV10", "starting_structure": "a guess, made by putting other elements into another crystal's structure, and relaxing or resizing it with learned potentials"}, "ground_state": {"method": "r²SCAN+rVV10", "program": "dft", "energy_above_hull_meV_per_atom": 0, "magnetic_order": "none"}, "notes_on_the_results": {"notes": ["The bands are r²SCAN's, corrected by a fit to HSE06's own levels at 72 k-points. Near the edges the fit misses a point that is left out of it by about 2 meV, on average.", "The bands have a gap of 1.66 eV, against a gap of 1.18 eV in r²SCAN with spin–orbit coupling.", "Within 0.3 eV of their bottom, the conduction bands have minima at L (3 valleys). Valleys with a barrier of under 15 meV between them count as one.", "The undoped values hang on the gap, and the coefficient above all on the assumption that electrons and holes have the same relaxation time. At 900 K the two sets disagree even in its sign, so the bands alone don't settle it. At 900 K they hold only for a perfect crystal, since a real one's defects can outnumber so few carriers. At 900 K the coefficient can be tens of μV/K off, since the sums count no state over 18 kT from the Fermi level. At 300 and 600 K the gap is too wide for the sums to give them.", "The highest power factor is sought among the dopings of 10¹⁷ to 10²¹ per cm³ that give the coefficient the carriers' own sign, and leave the Fermi level within 0.5 eV of the gap. At 300, 600 and 900 K it is still rising at one of those limits. At 300 K its coefficient is under 100 μV/K in size, so the carriers' own conduction of heat would leave a poor thermoelectric.", "The remaining notes are on the crystal's structure and ground state.", "The crystal's relaxation began in space group P-3m1 with 9 atoms in the primitive cell, and ended within 0.03 Å of a smaller cell in that group."]}, "run_times": {"this_property": ["r²SCAN single point, 2 runs (3 atoms): 3 s (144 k-points) and 4 s (700 k-points) on 4 vCPUs (AMD EPYC).", "r²SCAN single point with band energies, 2 runs (3 atoms, 144 k-points): 4 s (bands at 41 k-points) and 6 s (bands at 127 k-points) on 4 vCPUs (AMD EPYC).", "r²SCAN+SOC single point with band energies, 5 runs (3 atoms, 144 k-points): from 7 s (bands at 6 k-points) to 12 s (bands at 76 k-points) on 4 vCPUs (AMD EPYC), summing to 46 s.", "r²SCAN+SOC single point with band energies (3 atoms, 144 k-points, bands at 204 k-points): 8 s on 16 vCPUs (AMD EPYC).", "Gaussian-process model of a hybrid's correction to the bands, 3 runs: 1 to 2 s each on 4 vCPUs (AMD EPYC), summing to 4 s.", "HSE06+SOC single point with band energies, 2 runs (3 atoms, 144 k-points, light settings): 25 s (bands at 20 k-points) and 26 s (bands at 28 k-points) on 16 vCPUs (AMD EPYC).", "BoltzTraP2, band interpolation and Boltzmann transport (3 atoms, 5 bands, 342 irreducible k-points): 12 s on 4 vCPUs (AMD EPYC).", "BoltzTraP2, band interpolation and search for valleys (3 atoms, 5 bands, 342 irreducible k-points): 9 s on 4 vCPUs (AMD EPYC).", "Together these used 22 vCPU-minutes."]}}